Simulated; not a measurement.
{"material": "amorphous SiO₂/largely crystalline HfO₂ with an oxide layer of 50% La and 50% Li", "family": "dipole layers between amorphous silica and largely crystalline hafnia", "design": {"dopant": "La", "codopant": "Li", "share": 50}, "added_cations_1e14_per_cm2": {"La": 3.63, "Li": 3.63}, "method": "Learned potentials made this structure. NEP89 quenched the two films, and PET-MAD relaxed them, and then, with every mass set to 25 u, melted the middle of the stack at 5000 K, held it at 3200 K for 4.5 ps, cooled it to 1400 K in 9 ps and then to 100 K, and relaxed it. r²SCAN at 500 eV (PAW, Γ point, dipole correction) then relaxed it for up to 12 steps, towards 0.12 eV/Å. Atoms tagged 0 stayed where the potentials put them, and those tagged 2 moved as one body. The undoped stacks' and crystalline oxides' values were calculated beforehand in the DFT code, with the same PAW files. A threshold shift is the vacuum step of a blank, which is the same stack with a layer of HfO₂, less this stack's.", "check_against_measurements": "This method missed its check: for six elements, differences between mean shifts were 0.32 V off, where 0.25 was allowed and predicting no change gives 0.44. That supports a large change's direction, and not its size. The other quantities are unchecked. No measured shift was compared for Li.", "limits": "There is no silicon channel, gate metal or fixed charge, and the layer was put at the interface by hand. The potentials have no explicit long-range electrostatics. PET-MAD's energies favour large dipoles more than r²SCAN's do, so it probably exaggerates differences between layers. The slab's free faces can set its gap. The melt's height is fixed by an assumed volume for each oxide, which the added thickness mostly repeats.", "note": "This is one small glass. Its step scatters from glass to glass by 0.6 to 1.2 V, depending on the layer, so only the mean of many is a prediction. A state's shares are as the DFT code divides it among the atoms, and another division would give other shares.", "zero_of_the_shifts": "The blank only adds HfO₂ to HfO₂, which should shift nothing, yet its vacuum step lies 0.26 ± 0.05 V from that of the stack with no layer, for an unknown cause. So the zero of these shifts is unsure by about that much, and those from the blank were mostly more negative than the measured ones.", "threshold_shift_of_all_cells_V": {"mean": -0.989, "standard_error": 0.079, "cells": 128, "mean_from_the_stack_with_no_layer": -0.724}, "r2SCAN": {"vacuum_step_hafnia_less_silica_eV": -0.762, "slab_gap_eV": 4.356, "highest_filled_state_shares": {"Si": 0.04, "O": 0.93, "Hf": 0.0, "La": 0.01, "Li": 0.02}, "lowest_empty_state_shares": {"Si": 0.0, "O": 0.39, "Hf": 0.61, "La": 0.0, "Li": 0.0}, "threshold_shift_V": -1.079, "largest_force_left_eV_per_angstrom": 0.068, "dopants": {"La": {"effective_coordination_number": 4.87, "oxygen_bond_angstrom": 2.406, "share_of_its_oxygens_on_Si": 0.62, "share_of_its_oxygens_on_Hf": 0.56}, "Li": {"effective_coordination_number": 3.16, "oxygen_bond_angstrom": 1.937, "share_of_its_oxygens_on_Si": 0.54, "share_of_its_oxygens_on_Hf": 0.46}}, "Si_O_Si_bridges": 40, "oxygens_on_one_Si": 16, "O_O_bonds": 0}, "structure_from_the_learned_potentials": {"cell_angstrom": [10.5, 10.5, 29.0], "elements": "Si O O O O Si Si O O O Si O Si O O Si Si O Si Si O O O O O O O Si O O Si O O O O O O O Si O Si Si O O Si O Si O O O O Si O O O O Si O O O Si O O Si O O Si O O Si Si Si O O O O Hf O O Hf Hf O O O O O Hf O O O O O Hf O O O Hf O O O O O O Hf O O Hf Hf Hf O O O O O Hf O O Hf Hf Hf O O Hf O O Hf O O O O Hf Hf O O Hf O Hf O Hf Hf O Hf Hf O O La Li O O La O Li La O La Li O O Li O", "tags": "1111101001001000110101010100110100111100100110101001001000011110010110111121112112111211121211222122111121221212211111122222212121221122221222221111111111111111", "positions_angstrom": [[9.234, 4.229, 11.847], [6.569, 7.623, 17.24], [2.873, 8.633, 11.241], [8.418, 9.855, 12.724], [8.023, 4.033, 12.823], [1.683, 9.349, 6.149], [9.199, 6.795, 9.889], [3.358, 4.165, 8.744], [4.925, 0.256, 5.906], [8.734, 8.197, 10.6], [9.61, 0.079, 6.333], [5.833, 0.377, 8.373], [3.242, 1.865, 11.73], [0.012, 7.313, 9.025], [5.95, 8.423, 5.577], [5.747, 9.278, 8.643], [8.453, 1.785, 10.208], [0.194, 4.144, 12.603], [7.364, 8.308, 6.421], [4.986, 8.002, 13.574], [2.105, 6.207, 7.992], [2.132, 5.519, 13.515], [8.967, 1.576, 6.155], [9.922, 1.693, 15.023], [4.511, 8.769, 7.698], [5.295, 8.885, 10.128], [7.072, 8.589, 8.004], [4.584, 9.181, 6.103], [9.255, 0.357, 10.418], [2.247, 0.61, 12.018], [1.116, 0.447, 8.454], [4.669, 1.547, 12.298], [8.209, 4.13, 6.845], [3.106, 8.949, 5.426], [5.906, 2.464, 17.398], [3.674, 0.205, 19.958], [7.062, 1.59, 10.966], [5.025, 7.312, 12.109], [8.014, 2.541, 7.077], [8.266, 6.064, 8.745], [5.052, 2.451, 15.943], [0.682, 6.831, 7.62], [0.907, 7.991, 6.542], [0.311, 9.298, 11.976], [4.215, 7.814, 10.798], [1.533, 2.036, 8.439], [9.234, 9.543, 11.379], [8.243, 2.182, 8.649], [1.825, 5.155, 10.674], [2.145, 10.183, 7.46], [6.48, 2.259, 6.669], [1.725, 9.768, 11.295], [10.131, 0.107, 7.89], [10.202, 5.732, 6.964], [7.68, 9.351, 15.849], [7.892, 6.78, 6.252], [8.597, 5.654, 7.196], [3.987, 2.076, 7.479], [8.492, 9.428, 6.013], [9.356, 5.686, 11.042], [1.703, 4.63, 12.26], [3.825, 6.568, 9.852], [9.346, 3.009, 10.758], [5.31, 1.259, 7.11], [0.48, 10.253, 5.455], [3.546, 1.945, 10.095], [3.064, 2.584, 8.677], [1.348, 10.209, 9.824], [3.45, 7.943, 14.116], [2.675, 5.5, 9.312], [7.161, 7.81, 15.737], [8.933, 5.484, 16.173], [1.517, 2.882, 17.546], [3.787, 3.44, 15.951], [2.005, 9.312, 21.761], [9.02, 0.288, 17.801], [7.402, 9.396, 18.154], [8.902, 5.62, 17.847], [9.003, 9.312, 21.759], [3.514, 9.961, 14.914], [3.554, 9.483, 18.301], [3.755, 8.986, 23.573], [3.785, 5.414, 19.982], [4.499, 0.922, 15.742], [0.212, 0.257, 19.844], [2.001, 1.34, 21.559], [2.217, 6.596, 19.465], [2.008, 0.316, 17.858], [5.516, 5.139, 17.956], [5.504, 4.061, 21.759], [1.906, 5.626, 17.755], [9.005, 4.064, 21.763], [5.542, 6.508, 19.37], [8.517, 6.876, 15.464], [3.754, 1.294, 23.514], [0.253, 6.546, 23.524], [3.756, 10.425, 22.043], [0.289, 2.874, 19.76], [7.254, 6.544, 23.519], [2.005, 4.064, 21.758], [0.236, 5.694, 19.826], [7.148, 2.653, 19.591], [3.802, 2.6, 19.195], [5.457, 1.461, 19.37], [0.257, 3.734, 23.572], [4.013, 7.76, 19.151], [5.504, 7.84, 23.149], [0.253, 10.427, 22.044], [7.15, 4.026, 18.084], [7.253, 3.735, 23.574], [3.352, 8.755, 16.466], [0.253, 8.988, 23.572], [9.002, 1.341, 21.562], [9.062, 3.036, 17.898], [0.254, 4.238, 18.199], [1.815, 0.363, 14.654], [9.278, 8.337, 18.472], [9.029, 1.59, 19.43], [8.795, 6.778, 19.547], [9.003, 7.841, 23.15], [9.005, 6.592, 21.565], [3.755, 6.544, 23.521], [5.503, 2.589, 23.149], [5.502, 1.34, 21.563], [0.254, 1.294, 23.516], [1.999, 1.723, 19.36], [7.252, 8.986, 23.574], [0.517, 8.657, 16.193], [5.502, 6.588, 21.566], [7.087, 7.913, 19.658], [9.004, 2.589, 23.148], [2.003, 7.842, 23.153], [2.563, 3.204, 12.32], [7.315, 5.325, 19.871], [0.254, 5.179, 22.05], [5.505, 9.311, 21.757], [3.755, 5.178, 22.048], [7.255, 1.293, 23.52], [0.295, 9.599, 17.989], [7.255, 5.176, 22.047], [2.003, 6.592, 21.568], [2.004, 2.589, 23.145], [7.255, 10.427, 22.046], [3.754, 3.735, 23.573], [1.64, 8.419, 18.897], [1.925, 6.761, 15.555], [3.766, 4.076, 17.852], [7.765, 4.385, 16.014], [10.451, 4.946, 15.975], [9.973, 10.055, 14.614], [5.182, 9.624, 13.614], [6.976, 4.267, 14.253], [6.672, 1.078, 13.223], [6.113, 7.353, 14.558], [1.517, 2.657, 15.181], [8.672, 2.586, 16.01], [5.481, 10.256, 18.144], [6.161, 2.662, 14.788], [5.41, 1.347, 10.361], [7.383, 0.157, 19.859]]}, "structure_after_r2SCAN": {"cell_angstrom": [10.5, 10.5, 29.0], "elements": "Si O O O O Si Si O O O Si O Si O O Si Si O Si Si O O O O O O O Si O O Si O O O O O O O Si O Si Si O O Si O Si O O O O Si O O O O Si O O O Si O O Si O O Si O O Si Si Si O O O O Hf O O Hf Hf O O O O O Hf O O O O O Hf O O O Hf O O O O O O Hf O O Hf Hf Hf O O O O O Hf O O Hf Hf Hf O O Hf O O Hf O O O O Hf Hf O O Hf O Hf O Hf Hf O Hf Hf O O La Li O O La O Li La O La Li O O Li O", "tags": "1111101001001000110101010100110100111100100110101001001000011110010110111121112112111211121211222122111121221212211111122222212121221122221222221111111111111111", "positions_angstrom": [[9.298, 4.21, 11.809], [6.814, 7.652, 17.182], [2.91, 8.568, 11.244], [8.526, 9.914, 12.732], [8.075, 3.958, 12.755], [1.683, 9.349, 6.149], [9.199, 6.798, 9.891], [3.358, 4.165, 8.744], [4.925, 0.256, 5.906], [8.751, 8.198, 10.621], [9.61, 0.079, 6.333], [5.833, 0.377, 8.373], [3.287, 1.85, 11.713], [0.012, 7.313, 9.025], [5.95, 8.423, 5.577], [5.747, 9.278, 8.643], [8.53, 1.776, 10.191], [0.236, 4.179, 12.591], [7.364, 8.308, 6.421], [5.187, 8.011, 13.524], [2.105, 6.207, 7.992], [2.238, 5.469, 13.515], [8.967, 1.576, 6.155], [10.162, 1.754, 15.009], [4.511, 8.769, 7.698], [5.309, 8.872, 10.122], [7.072, 8.589, 8.004], [4.584, 9.181, 6.103], [9.324, 0.342, 10.388], [2.336, 0.562, 11.983], [1.116, 0.447, 8.454], [4.729, 1.608, 12.284], [8.209, 4.13, 6.845], [3.106, 8.949, 5.426], [6.149, 2.478, 17.376], [3.953, 0.24, 19.914], [7.142, 1.59, 10.946], [5.138, 7.279, 12.075], [8.014, 2.541, 7.077], [8.266, 6.064, 8.745], [5.28, 2.46, 15.938], [0.682, 6.831, 7.62], [0.907, 7.991, 6.542], [0.376, 9.268, 11.946], [4.268, 7.773, 10.798], [1.533, 2.036, 8.439], [9.297, 9.544, 11.376], [8.243, 2.182, 8.649], [1.836, 5.166, 10.676], [2.145, 10.183, 7.46], [6.48, 2.259, 6.669], [1.79, 9.73, 11.263], [10.131, 0.107, 7.89], [10.202, 5.732, 6.964], [7.951, 9.368, 15.8], [7.892, 6.78, 6.252], [8.597, 5.654, 7.196], [3.987, 2.076, 7.479], [8.492, 9.428, 6.013], [9.381, 5.674, 11.02], [1.752, 4.623, 12.254], [3.863, 6.538, 9.842], [9.457, 2.987, 10.719], [5.31, 1.259, 7.11], [0.48, 10.253, 5.455], [3.573, 1.938, 10.078], [3.064, 2.584, 8.677], [1.401, 10.182, 9.798], [3.675, 7.932, 14.114], [2.675, 5.5, 9.312], [7.407, 7.836, 15.683], [9.183, 5.497, 16.136], [1.783, 2.925, 17.537], [4.022, 3.451, 15.949], [2.292, 9.362, 21.718], [9.3, 0.323, 17.746], [7.685, 9.417, 18.113], [9.164, 5.661, 17.801], [9.29, 9.362, 21.717], [3.722, 9.983, 14.866], [3.834, 9.521, 18.256], [4.042, 9.036, 23.531], [4.065, 5.462, 19.936], [4.742, 0.93, 15.684], [0.493, 0.298, 19.802], [2.287, 1.39, 21.517], [2.494, 6.648, 19.428], [2.281, 0.358, 17.821], [5.787, 5.167, 17.907], [5.791, 4.111, 21.717], [2.171, 5.665, 17.723], [9.292, 4.114, 21.72], [5.812, 6.542, 19.315], [8.741, 6.871, 15.404], [4.04, 1.343, 23.471], [0.54, 6.596, 23.482], [4.042, 10.475, 22.0], [0.561, 2.923, 19.749], [7.541, 6.594, 23.476], [2.292, 4.114, 21.715], [0.513, 5.734, 19.796], [7.414, 2.68, 19.562], [4.075, 2.639, 19.182], [5.727, 1.489, 19.329], [0.543, 3.784, 23.53], [4.287, 7.787, 19.078], [5.79, 7.89, 23.107], [0.54, 10.477, 22.001], [7.408, 4.05, 18.06], [7.539, 3.784, 23.532], [3.578, 8.807, 16.432], [0.54, 9.038, 23.53], [9.288, 1.39, 21.52], [9.328, 3.066, 17.879], [0.516, 4.268, 18.195], [2.047, 0.415, 14.626], [9.567, 8.379, 18.463], [9.3, 1.615, 19.388], [9.07, 6.812, 19.506], [9.29, 7.89, 23.108], [9.292, 6.642, 21.523], [4.042, 6.594, 23.479], [5.79, 2.639, 23.106], [5.788, 1.389, 21.52], [0.54, 1.344, 23.473], [2.272, 1.76, 19.322], [7.539, 9.036, 23.531], [0.736, 8.707, 16.141], [5.788, 6.637, 21.523], [7.362, 7.939, 19.6], [9.291, 2.639, 23.106], [2.29, 7.891, 23.111], [2.566, 3.169, 12.294], [7.591, 5.358, 19.824], [0.541, 5.229, 22.008], [5.792, 9.361, 21.715], [4.042, 5.228, 22.006], [7.541, 1.343, 23.478], [0.575, 9.64, 17.945], [7.541, 5.226, 22.005], [2.289, 6.642, 21.526], [2.291, 2.639, 23.103], [7.542, 10.477, 22.004], [4.04, 3.785, 23.531], [1.921, 8.464, 18.858], [2.124, 6.8, 15.552], [4.008, 4.134, 17.836], [8.027, 4.387, 15.986], [10.704, 4.967, 15.938], [10.173, 10.131, 14.583], [5.349, 9.634, 13.508], [7.163, 4.302, 14.261], [6.782, 1.138, 13.198], [6.362, 7.411, 14.485], [1.755, 2.725, 15.155], [8.89, 2.596, 15.993], [5.764, 10.286, 18.104], [6.385, 2.703, 14.791], [5.47, 1.449, 10.37], [7.677, 0.182, 19.814]]}, "run_times": ["melt and quench of 2 cells with the learned potential PET-MAD, 64 runs (160 atoms): 3,018 to 5,734 s each on 4 vCPUs (AMD EPYC, Intel Xeon).", "r²SCAN relaxation, 128 runs (160 atoms): 147 to 932 s each on 16 vCPUs (AMD EPYC, Intel Xeon).", "HSE06 single point, 4 runs (160 atoms): 391 to 880 s each on 16 vCPUs (AMD EPYC, Intel Xeon)."]}